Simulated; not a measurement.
{"formula": "BiCuO3", "space_group": "P2_1/c", "property": "effective masses", "method": {"name": "r²SCAN without spin–orbit coupling or phonons, as the bare bands' conductivity masses, averaged over each edge's carriers at 300 K", "program": "The DFT code and BoltzTraP2 26.3.1"}, "notes": ["A carrier's mass is the harmonic mean over directions.", "The distance to the next band is the least at one k-point, among the states within 0.1 eV of the edge.", "Spin–orbit coupling on its heavy atoms can change the masses markedly.", "Coordinates of k are in the reciprocal axes of the conventional cell.", "The remaining notes are on the crystal's structure and ground state.", "r²SCAN binds monovalent Cu in oxides too weakly against divalent Cu and the metal, by about 0.1 eV for each Cu atom in our test against measurement. So it makes Cu₂O unstable against CuO and Cu, though the real one is stable.", "r²SCAN puts Cu's and Ag's filled d levels too high, so such a compound's gap is typically 0.8 to 1.5 eV too narrow, and can close."], "caution": "Some of these results are doubtful; see the notes after them.", "structure": {"cell": {"a": 6.243, "b": 5.168, "c": 8.63, "beta": 102.12}, "sites": [["Bi", "4e", 0.1897, 0.2059, 0.1538], ["Cu", "4e", 0.4043, 0.7162, 0.0534], ["O", "4e", 0.13, 0.6886, 0.5639], ["O", "4e", 0.3147, 0.0999, 0.4556], ["O", "4e", 0.4975, 0.0002, 0.8292]], "relaxed_in": "r²SCAN", "starting_structure": "a calculated one from the Alexandria database"}, "values": {"electron_mass_mₑ": 1.8, "electron_masses_by_direction_mₑ": {"at 2° from the normal to the bc plane": 1.1, "along b": 2.4, "at 2° from c": 3.3}, "electron_density_of_states_mass_mₑ": 3.2, "effective_density_of_conduction_states_at_300_K_per_cm3": 1.4e+20, "conduction_bottom_at": "near k = (0, 0.43, 0)", "distance_to_the_next_conduction_band_eV": 0.0, "hole_mass_mₑ": 1.6, "hole_masses_by_direction_mₑ": {"at 2° from the normal to the bc plane": 0.85, "at 2° from c": 2.4, "along b": 3.4}, "hole_density_of_states_mass_mₑ": 1.8, "effective_density_of_valence_states_at_300_K_per_cm3": 6.2e+19, "valence_top_at": "zone-boundary point k = (0.5, 0, 0)", "distance_to_the_next_valence_band_eV": 0.23}, "ground_state": {"method": "r²SCAN", "program": "dft", "energy_above_hull_meV_per_atom": 52, "magnetic_order": "none"}, "notes_on_the_results": {"notes": ["The gap of these bands, 0.67 eV, is well under HSE06's with spin–orbit coupling, 1.73, so their edges may be other states than the real ones, or have other shapes."], "on_the_method": {"known_error": "These bands' gap is far from HSE06's, which our tests don't cover, and a light band's mass can then be off by a factor of two or more."}}, "run_times": {"this_property": ["r²SCAN single point with band energies, 6 runs (20 atoms, 80 k-points): from 8 s (bands at 19 k-points) to 24 s (bands at 288 k-points) on 16 vCPUs (AMD EPYC), summing to 1.7 min.", "BoltzTraP2, band interpolation and Boltzmann transport (20 atoms, 7 bands, 597 irreducible k-points): 38 s on 4 vCPUs (AMD EPYC).", "Together these used 30 vCPU-minutes."]}}